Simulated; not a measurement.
{"formula": "Fe2Co5AlB2", "space_group": "P4/mbm", "property": "electric field gradients and quadrupole couplings", "method": {"name": "r²SCAN", "program": "dft", "known_error": "In our tests on 74 crystals, none a known magnet or with a U, 83 quadrupole couplings lay typically 10% from the measured ones, but small ones can be far off, and in four salts with nearly degenerate d orbitals Fe's Mössbauer splittings were mostly 1.6 to 3 times too large."}, "notes": ["The gradients are for atoms at rest. Vzz is the tensor's principal value of largest size. A coupling is the size of eQVzz/h, for the isotope's tabulated quadrupole moment Q (Stone, IAEA, INDC(NDS)-0833, 2021). A site's number counts its element's sites in the structure's order.", "At Fe, Co1, Co2 and B, a coarser mesh of k-points may change the gradient by up to a quarter, or by 0.04 × 10²¹ V/m² where it is small.", "The gradients are those of the magnetic state, whose order, uneven filling of the orbitals or slight distortion can give a site a gradient or an asymmetry that the structure's symmetry forbids. Where it makes a site's atoms differ, the largest is given. An NQR line leaves out the hyperfine field of that order, which would split it.", "The remaining notes are on the crystal's structure and ground state.", "r²SCAN puts the magnetic metals Cr, Fe and Co too low in energy beside many of their compounds, so one that has been made can seem unstable, most of all where that element is among its competing phases.", "r²SCAN can give a metal moments that are too large, or that the real one lacks, and can choose the wrong order."], "caution": "Some of these results are doubtful; see the notes after them.", "values": {"sites": {"Fe": {"Vzz_1e21_V_per_m2": 1.59, "asymmetry": 0.05}, "Co1": {"Vzz_1e21_V_per_m2": 5.41, "asymmetry": 0.53, "isotope": "59Co", "quadrupole_coupling_size_MHz": 55.0, "highest_NQR_line_MHz": 11.4}, "Co2": {"Vzz_1e21_V_per_m2": 2.82, "asymmetry": 0.81, "isotope": "59Co", "quadrupole_coupling_size_MHz": 28.6, "highest_NQR_line_MHz": 5.69}, "Al": {"Vzz_1e21_V_per_m2": -0.19, "asymmetry": 0.0, "Vzz_axis": "along c", "isotope": "27Al", "quadrupole_coupling_size_MHz": 0.687, "highest_NQR_line_MHz": 0.206}, "B": {"Vzz_1e21_V_per_m2": -0.41, "asymmetry": 0.61, "isotope": "11B", "quadrupole_coupling_size_MHz": 0.398, "highest_NQR_line_MHz": 0.211}}}, "structure": {"cell": {"a": 8.448, "c": 2.802}, "sites": [["Fe", "4g", 0.1767, 0.6767, 0], ["Co", "2c", 0, 0.5, 0.5], ["Co", "8j", 0.0706, 0.2176, 0.5], ["Al", "2a", 0, 0, 0], ["B", "4g", 0.3759, 0.8759, 0]], "relaxed_in": "r²SCAN", "starting_structure": "a calculated one from the Alexandria database"}, "ground_state": {"method": "r²SCAN", "program": "dft", "energy_above_hull_meV_per_atom": 83, "magnetic_order": "ferromagnetic"}, "notes_on_the_results": {"notes": ["By Löwdin's projections, Al's p orbital along the axis of Vzz holds 0.82 electrons, and the two across it 0.92 each on average. These counts move charge from anions to cations, so they compare only between sites with like neighbours, and to about 0.03 electron. In our tests an imbalance of under 0.2 electron followed the gradient poorly.", "Where the asymmetry is near 1, Vzz's sign and axis say little."]}, "run_times": {"this_property": ["r²SCAN single point with electric field gradients, 2 runs (20 atoms, spin-polarised): 41 s (450 k-points) and 1.7 min (936 k-points) on 16 vCPUs (Intel Xeon).", "r²SCAN single point (20 atoms, 450 k-points, spin-polarised): 48 s on 16 vCPUs (AMD EPYC).", "Together these used 51 vCPU-minutes."]}}